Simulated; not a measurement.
{"formula": "LaAgAuSn", "space_group": "F-43m", "property": "plasma frequency and Fermi velocity", "method": {"name": "r²SCAN", "program": "The DFT code and BoltzTraP2 26.3.1", "known_error": "In our tests on 28 metals, its plasma frequencies missed the measured ones by 13% in the median and were mostly too high, most of all in the magnets Fe and FeSn, at 1.7 and 2.6 times the measured."}, "notes": ["BoltzTraP2 interpolated the bands from 84 irreducible k-points. The sums over the Fermi surface are at 300 K, without spin–orbit coupling. The plasma frequency is Drude's, unscreened. All electrons are taken to have one mean free path λ, which isn't calculated. Correlations that make electrons heavier are left out."], "values": {"plasma_frequency_eV": 5.65, "rms_fermi_velocity_1e5_m_per_s": 8.67, "resistivity_times_mean_free_path_1e-16_ohm_m2": 13.7}, "structure": {"cell": {"a": 7.216}, "sites": [["La", "4a", 0, 0, 0], ["Ag", "4c", 0.25, 0.25, 0.25], ["Au", "4d", 0.75, 0.75, 0.75], ["Sn", "4b", 0.5, 0.5, 0.5]], "relaxed_in": "r²SCAN", "starting_structure": "a calculated one from the Alexandria database"}, "ground_state": {"method": "r²SCAN", "program": "dft", "energy_above_hull_meV_per_atom": 140, "magnetic_order": "none"}, "notes_on_the_results": {"notes": ["On their own k-mesh, these sums have 0.38 states per eV and atom at the Fermi level."]}, "run_times": {"this_property": ["r²SCAN single point with band energies, 3 runs (4 atoms, 8×8×8 k-mesh): from 9 s (bands at 35 k-points) to 31 s (bands at 320 k-points) on 4 vCPUs (AMD EPYC), summing to 52 s.", "BoltzTraP2, band interpolation and Boltzmann transport, 2 runs (4 atoms, 3 bands): 8 s (84 irreducible k-points) and 10 s (35 irreducible k-points) on 4 vCPUs (AMD EPYC).", "Together these used 4.7 vCPU-minutes."]}}